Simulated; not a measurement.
{"formula": "Na2MgCrF7", "space_group": "Imma", "property": "relaxed structure and formation energy", "method": {"name": "r²SCAN+U (U = 1 eV on Cr)", "program": "dft", "known_error": "On oxides and halides with a U in our tests, it missed measured formation enthalpies by 0.03 eV per atom and volumes by 1% on average. Its competing phases and elements may have used any of our builds. Put on one zero, their energies agreed within 0.13 meV per atom in nine of ten, but about one magnetic run in fifty ended in another state."}, "notes": ["A learned potential took the relaxation's first steps, and DFT finished it. No distortion of lower symmetry was looked for, except any that an order of spins or orbitals brings, so the crystal may be unstable against one.", "The hull is built from a list of measured and predicted phases of these elements, in the same method. Most of those were relaxed by a learned potential and then loosely by DFT, which in a few left the potential's cell as it was.", "The energies of the metals with a U, and of O₂, F₂ and Cl₂, each have a shift that is fitted to measured formation enthalpies.", "In our tests on fluorides of Cr and Co, the method favoured the metal's higher valence by about 0.2 eV per metal atom, which bears on the energy above the hull.", "A label such as Na1 counts that element's sites, in the structure's order.", "The formation energy is relative to bcc Na, hcp Mg, Cr's fitted energy and F₂'s fitted energy.", "Our list of phases has no other structure of this formula, so none was compared.", "The relaxed crystal is itself among the listed phases, one from the Materials Project.", "In our tests on five chlorides and bromides, the gap in r²SCAN with a U was up to 1.5 eV too narrow. We have tested no fluoride, whose gap may be several eV too narrow.", "r²SCAN+U can choose the wrong magnetic order, or give one to a crystal that really has none."], "caution": "Some of these results are doubtful; see the notes after them.", "values": {"formation_energy_eV_per_atom": -3.292, "energy_above_hull_meV_per_atom": 0, "band_gap_eV": 4.16, "gap_is_direct": false, "least_direct_gap_eV": 4.18, "density_g_per_cm3": 3.15, "volume_Å3_per_atom": 12.22, "magnetic_order": "ferromagnetic", "kind_of_order_is_decided_in_this_method": false, "net_moment_μB_per_formula_unit": 3.0, "dimensions_of_bonding": 3, "is_polar": false, "nearest_neighbours_Å": {"Cr–F": 1.91, "Mg–F": 1.92, "Na–F": 2.21}, "neighbours": {"Na1": "8 F (2 at 2.21, 4 at 2.50 and 2 at 2.79 Å, the nearest two 180° apart) [NaF₈ hexagonal bipyramid]", "Na2": "8 F (4 at 2.41 and 4 at 2.72 Å)", "Mg": "6 F (2 at 1.92 and 4 at 1.97 Å) [MgF₆ octahedron, angles 85 to 95°]", "Cr": "6 F (4 at 1.91 and 2 at 1.93 Å) [CrF₆ octahedron, angles 84 to 96°]", "F1": "2 Mg at 1.92 Å (137° apart) and 2 Na at 2.79 Å", "F2": "1 Cr at 1.93 Å and 3 Na (1 at 2.21 and 2 at 2.41 Å)", "F3": "1 Cr at 1.91 Å, 1 Mg at 1.97 Å and 2 Na at 2.50 and 2.72 Å"}, "shortest_distances_of_other_pairs_Å": {"Na–Na": 3.57, "Na–Cr": 3.57, "Mg–Mg": 3.57, "Na–Mg": 3.62, "Mg–Cr": 3.62}, "lowest_mixture_of_other_formulas": [{"formula": "Na3CrF6", "space_group": "P2_1/c", "share_of_atoms": 0.455, "formation_energy_eV_per_atom": -3.083, "structure_is_from": "the Materials Project"}, {"formula": "MgF2", "space_group": "P4_2/mnm", "share_of_atoms": 0.273, "formation_energy_eV_per_atom": -3.849, "structure_is_from": "the Materials Project"}, {"formula": "NaCrF4", "space_group": "P2_1/c", "share_of_atoms": 0.273, "formation_energy_eV_per_atom": -3.074, "structure_is_from": "the Materials Project"}], "energy_above_that_mixture_meV_per_atom": -2}, "structure": {"cell": {"a": 7.144, "b": 10.188, "c": 7.385}, "sites": [["Na", "4a", 0, 0, 0], ["Na", "4c", 0.25, 0.25, 0.25], ["Mg", "4d", 0.25, 0.25, 0.75], ["Cr", "4b", 0, 0, 0.5], ["F", "4e", 0, 0.25, 0.8461], ["F", "8h", 0, 0.0914, 0.2708], ["F", "16j", 0.1984, 0.1159, 0.5648]], "relaxed_in": "r²SCAN+U (U = 1 eV on Cr)", "before_relaxation": {"source": "a calculated one from the Materials Project", "space_group": "Imma", "cell": {"a": 7.27, "b": 10.416, "c": 7.508}, "sites": [["Na", "4a", 0, 0, 0], ["Na", "4c", 0.25, 0.25, 0.25], ["Mg", "4d", 0.25, 0.25, 0.75], ["Cr", "4b", 0, 0, 0.5], ["F", "4e", 0, 0.25, 0.8516], ["F", "8h", 0, 0.0917, 0.2706], ["F", "16j", 0.1964, 0.1159, 0.5673]]}}, "notes_on_the_results": {"notes": ["The lowest orders that were compared lie within 1 meV per magnetic atom of each other, so in this method the crystal would order only below about 10 K, if at all, unless other pairs of spins couple more strongly.", "Through its 8 F, Na1 shares edges with 4 Na, 4 Mg and 2 Cr, and corners with 2 Na and 2 Cr. Through its 8 F, Na2 shares edges with 6 Na, 2 Mg and 4 Cr. Through its 6 F, Mg shares edges with 6 Na, and corners with 2 Mg (Mg–F–Mg 137°) and 4 Cr. Through its 6 F, Cr shares edges with 6 Na, and corners with 2 Na and 4 Mg.", "The magnetic order is undecided, since the lowest states are too close to rank with confidence.", "The gap depends on the order: in r²SCAN+U and on the same k-points, another state, with opposed spins and no net moment, has a gap that is 0.20 eV wider.", "Occupations of the d shells' natural orbitals, out of 1 for each spin, with U = 1 eV on Cr: Cr, majority 0.98, 0.97 × 2, 0.24 × 2 and minority 0.20 × 2, 0.09 × 2, 0.08.", "The band gap is indirect, from Γ to the zone-boundary point k = (0, 1, 0). Both edges of the gap belong to the majority spin. The least direct gap within one spin lies at the zone-boundary point k = (0.5, 0, 0.5). Here k is in the reciprocal axes of the conventional cell."]}, "run_times": {"relaxation_and_ground_state": ["The learned potential PET-OMat, first guess at the structure, which DFT may not use (22 atoms): 9 s on 4 vCPUs (AMD EPYC).", "r²SCAN+U single point, 12 runs: from 8 s (22 atoms, 3×3×3 k-mesh, light settings) to 63 s (22 atoms, 144 k-points, spin-polarised) on 4 vCPUs, summing to 5.3 min.", "r²SCAN+U relaxation (22 atoms, 45 k-points, spin-polarised, 5 steps): 18 s on 4 vCPUs (Intel Xeon 6975P-C).", "r²SCAN+U single point with band energies, 2 runs (22 atoms, 144 k-points, spin-polarised): 72 s (bands at 24 k-points) and 3.4 min (bands at 55 k-points) on 4 vCPUs.", "Together these used 41 vCPU-minutes."]}}